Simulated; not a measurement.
{"formula": "YCuGa4", "space_group": "Cmcm", "property": "electric field gradients and quadrupole couplings", "method": {"name": "r²SCAN", "program": "dft", "known_error": "In our tests on 74 crystals, 83 quadrupole couplings of various elements lay typically 10% from the measured ones, and within 25% four times in five, though small ones can be far off."}, "caution": "Some of these results are doubtful; see the notes after them.", "structure": {"cell": {"a": 4.064, "b": 15.517, "c": 6.625}, "sites": [["Y", "4c", 0, 0.387, 0.25], ["Cu", "4c", 0, 0.7284, 0.25], ["Ga", "4a", 0, 0, 0], ["Ga", "4c", 0, 0.5732, 0.25], ["Ga", "8f", 0, 0.1818, 0.0525]], "relaxed_in": "r²SCAN", "starting_structure": "a calculated one from the Alexandria database"}, "values": {"sites": null}, "ground_state": {"method": "r²SCAN", "program": "dft", "energy_above_hull_meV_per_atom": 40, "magnetic_order": "none"}, "notes_on_the_results": {"notes": ["The gradients are for atoms at rest. Vzz is the tensor's principal value of largest size, in 10²¹ V/m², and η its asymmetry. C_Q is the size of eQVzz/h, for ⁶³Cu, which has spin 3/2 and Q = −220 mb (Stone, IAEA, INDC(NDS)-0833, 2021). A site's number counts its element's sites in the structure's order. None is given as a value, since a gradient at Cu didn't settle.", "The gradient at Cu didn't settle, since its Vzz of about −0.48 changes by 0.14 on a coarser mesh of k-points.", "Vzz at other sites: Y +2.99, Ga1 +5.34, Ga2 −6.52, Ga3 +5.15 (with η = 0.98, so of unsure sign).", "At another element's site that isn't called unsure, a coarser mesh of k-points may change the gradient by up to a quarter, or by 0.04 × 10²¹ V/m² where it is small.", "The remaining notes are on the crystal's structure and ground state.", "The crystal's relaxation began in space group P2_1/m with 12 atoms in the primitive cell, and ended within 0.03 Å of the higher symmetry of space group Cmcm."]}, "run_times": {"this_property": ["r²SCAN single point with electric field gradients, 2 runs (12 atoms): 17 s (400 k-points) and 32 s (896 k-points) on 16 vCPUs (AMD EPYC)."]}}